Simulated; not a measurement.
{"formula": "Ti3O3N2", "space_group": "Cmcm", "property": "refractive index and optical absorption", "method": {"name": "r²SCAN by independent particles, moved to HSE06's gap, without excitons, local fields, phonons or spin–orbit coupling", "program": "dft", "known_error": "In our tests on 54 crystals with direct gaps over 1.2 eV, it missed the refractive index measured below the gap by 3% on average, while Abbe numbers were about a quarter too high, and absorption near the edge was often only half the measured."}, "notes": ["The onsets share the error of HSE06's gap. In our tests on 25 oxides of early transition metals to which it gave 2 to 4 eV, HSE06 missed the measured gap, mostly an edge of absorption, by 0.4 eV on average, and was usually too wide.", "The remaining notes are on the crystal's structure and ground state.", "The gap in r²SCAN is typically 20 to 30% too narrow, by our tests."], "structure": {"cell": {"a": 3.813, "b": 9.749, "c": 9.833}, "sites": [["Ti", "4c", 0, 0.1992, 0.25], ["Ti", "8f", 0, 0.1433, 0.5528], ["O", "4c", 0, 0.7511, 0.25], ["O", "8f", 0, 0.0449, 0.118], ["N", "8f", 0, 0.3071, 0.0772]], "relaxed_in": "r²SCAN", "starting_structure": "a calculated one from the Materials Project"}, "values": {"refractive_index_at_long_wavelengths": 2.62, "electronic_permittivity": 6.87, "refractive_index_at_589_nm": 2.81, "refractive_index_at_589_nm_by_polarisation": {"along a": 3.03, "along b": 2.62, "along c": 2.75}, "birefringence_at_long_wavelengths": 0.291, "birefringence_at_589_nm": 0.409, "abbe_number": 10, "onset_of_direct_absorption_at_1_per_μm_eV": 2.88, "onset_above_band_gap_eV": 0.14, "onset_of_direct_absorption_at_10_per_μm_eV": 3.32, "direct_absorption_at_589_nm_per_μm": 0, "efficiency_of_an_ideal_solar_cell_0.5_μm_thick_by_direct_absorption_percent": 5.6}, "ground_state": {"method": "r²SCAN", "program": "dft", "energy_above_hull_meV_per_atom": 14, "magnetic_order": "none"}, "notes_on_the_results": {"notes": ["Every transition is moved up by 0.90 eV, which makes the least direct gap 2.85 eV, as in HSE06. The band gap in HSE06 is 2.73 eV, and without phonons nothing is absorbed between the two.", "The transition across r²SCAN's least direct gap, at Γ, is allowed: its Kane energy 2|p|²/m is 1.1 eV, as a mean over polarisations (3.2 along a, 0.00 along b and 0.00 along c).", "Some polarisation reaches 1 per μm at 2.85 eV, and at 3.42 eV all of them do, a spread of 0.57 eV. By axis, it is first reached at 2.85 eV along a, 3.42 eV along b and 3.19 eV along c.", "Up to 10 eV, the mean ε₂, smoothed, has peaks of 11 at 4.9 eV, 6.7 at 6.6 eV and 8.1 at 8.6 eV.", "Sunlight (AM1.5G) offers 3.7 mA/cm² above the band gap of 2.73 eV, of which a film 500 nm thick on a mirror, with no reflection at its front, absorbs 2.5. With only the radiative loss of a perfect absorber with that gap, a film's efficiency would be 5.6%."]}, "run_times": {"this_property": ["HSE06 single point with band energies (16 atoms, 81 k-points, bands at 3 k-points): 51 s on 16 vCPUs (AMD EPYC).", "r²SCAN single point with independent-particle optics, 2 runs (16 atoms, 80 k-points): 8 s (1 k-point for the optics, 53 empty bands) and 2.5 min (73 empty bands) on 4 vCPUs (AMD EPYC).", "Together these used 24 vCPU-minutes."]}}